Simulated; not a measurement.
{"formula": "Ba2Pd4As3P", "space_group": "P-4m2", "property": "Bader charges", "method": {"name": "r²SCAN, with Bader's analysis of the density", "program": "our DFT code", "known_error": "In our tests on over 100 crystals, our DFT code's and VASP's mean charges of an element differed by 0.01 e in the median, and by about 0.3 e at most, in perchlorates, where our DFT code's match a calculation with all the electrons."}, "notes": ["Sites are numbered by element in the order of the structure's list, and are given only where an element's atoms differ by 0.05 e or more.", "A Bader charge is not an oxidation state: in a salt it's usually smaller, and in an alloy it also counts how the atoms share the space.", "Our own script averages the atoms' charges, and gives any maximum of the density on a bond between two like atoms of a non-metal or metalloid to those atoms.", "Electrons between the atoms, as in an electride, count as an atom's unless the density has a maximum there."], "values": {"mean_charges_e": {"Ba": 1.3, "Pd": -0.28, "As": -0.35, "P": -0.42}, "charges_of_unlike_sites_e": {"As1": -0.2, "As2": -0.42}, "mean_basin_volumes_Å3": {"Ba": 24.1, "Pd": 19.4, "As": 21.0, "P": 19.1}}, "structure": {"cell": {"a": 4.523, "c": 10.165}, "sites": [["Ba", "2g", 0, 0.5, 0.2545], ["Pd", "1a", 0, 0, 0], ["Pd", "1b", 0.5, 0.5, 0], ["Pd", "2g", 0, 0.5, 0.6064], ["As", "1c", 0.5, 0.5, 0.5], ["As", "2g", 0, 0.5, 0.874], ["P", "1d", 0, 0, 0.5]], "relaxed_in": "r²SCAN", "starting_structure": "a calculated one from the Alexandria database"}, "ground_state": {"method": "r²SCAN", "program": "our DFT code", "energy_above_hull_meV_per_atom": 34, "magnetic_order": "none"}, "run_times": {"this_property": ["Our DFT code, r²SCAN single point with Bader charges (10 atoms, 432 k-points): 35 s on 4 vCPUs (AMD EPYC)."]}}